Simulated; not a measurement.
{"formula": "Co5Ni", "space_group": "Cmmm", "property": "orbital make-up of the electronic states", "method": {"name": "r²SCAN, with Löwdin's projections of the states", "program": "our DFT code", "known_error": "In our tests on 61 crystals, our DFT code and VASP agreed within 0.05 eV on a centre and 1 point on a share nine times in ten, but another choice of orbitals often changes a share by 10 to 60% of itself, and typically moves a centre by 0.1 eV, or by 0.3 for an early metal's d and 0.7 for a metal's p."}, "notes": ["Our DFT code projects the states on free atoms' orbitals, made orthogonal by Löwdin's method, and our own script averages over energy, so counts and shares are approximate.", "A shell's centre is the mean energy of the middle 80% of its filled states, over all its element's atoms, and its marks are the means around their 10% and 90% points. Its count includes its share of the bonds, so a formally empty shell has one too.", "Energies are from the Fermi level, and states are counted down to −12 eV. A shell may have gaps between its marks, so its centre is a mean and needn't be a level. Weight in a distant band can pull a mark far out, and the centre too.", "Densities of states are of both spins, and are converged to about 5%, except beside narrow peaks and in dips. Those at the Fermi level are averaged over about 0.1 eV, so beside a steep edge they take in its tail.", "The rest of the states lies in shells that aren't named, such as most elements' outer s, or in no orbital, as between the atoms. Most metals' empty p shells aren't projected on, so their neighbours' counts and shares take in part of that weight.", "The remaining notes are on the crystal's structure and ground state.", "r²SCAN puts the magnetic metals Cr, Fe and Co too low in energy beside many of their compounds, so one that has been made can seem unstable, most of all where that element is among its competing phases.", "r²SCAN can give a metal moments that are too large, or that the real one lacks, and can choose the wrong order."], "values": {"filled_shells": {"Co 3d": {"electrons_per_atom": 7.7, "centre_eV": -3.02, "lower_mark_eV": -5.1, "upper_mark_eV": -1.0}, "Ni 3d": {"electrons_per_atom": 8.8, "centre_eV": -2.47, "lower_mark_eV": -4.5, "upper_mark_eV": -1.0}}, "states_at_the_fermi_level_per_eV_per_atom": 0.83, "mean_states_per_eV_per_atom_in_ranges_from_the_fermi_level": {"−1.5 to 0 eV": 1.01, "−0.3 to 0 eV": 0.74, "0 to 0.3 eV": 0.96, "0 to 1.5 eV": 1.15}, "shares_at_the_fermi_level_percent": {"Co 3d": 73, "Ni 3d": 15, "the rest": 11}, "states_at_the_fermi_level_per_eV_per_atom_of_its_element": {"Co 3d": 0.73, "Ni 3d": 0.75}}, "structure": {"cell": {"a": 3.504, "b": 10.471, "c": 3.518}, "sites": [["Co", "2a", 0, 0, 0], ["Co", "4i", 0, 0.3336, 0], ["Co", "4j", 0, 0.1668, 0.5], ["Ni", "2c", 0.5, 0, 0.5]], "relaxed_in": "r²SCAN", "starting_structure": "a calculated one from the Alexandria database"}, "ground_state": {"method": "r²SCAN", "program": "our DFT code", "energy_above_hull_meV_per_atom": 20, "magnetic_order": "ferromagnetic"}, "notes_on_the_results": {"notes": ["Within 1.5 eV of the Fermi level the density of states, per eV and atom and averaged over about 0.1 eV, is highest (2.11) at the lower end of that range. Within 1.5 eV of the Fermi level it is lowest (0.62) at the upper end of that range."]}, "run_times": {"this_property": ["Our DFT code, r²SCAN single point with density of states (6 atoms, 1,210 k-points, 7,600-point k-mesh for the density of states, spin-polarised): 75 s on 16 vCPUs (AMD EPYC)."]}}